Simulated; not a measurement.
{"formula": "PtRhO4", "space_group": "P2/m", "property": "orbital make-up of the electronic states", "method": {"name": "r²SCAN, with Löwdin's projections of the states", "program": "our DFT code", "known_error": "In our tests on 61 crystals, our DFT code and VASP agreed within 0.05 eV on a centre and 1 point on a share nine times in ten, but another choice of orbitals often changes a share by 10 to 60% of itself, and typically moves a centre by 0.1 eV, or by 0.3 for an early metal's d and 0.7 for a metal's p."}, "notes": ["Our DFT code projects the states on free atoms' orbitals, made orthogonal by Löwdin's method, and our own script averages over energy, so counts and shares are approximate.", "A shell's centre is the mean energy of the middle 80% of its filled states, over all its element's atoms, and its marks are the means around their 10% and 90% points. Its count includes its share of the bonds, so a formally empty shell has one too.", "What a shell has below the lowest energy that is counted, as in the 2s bands of N, O and F, is left out, so its count can be short.", "Energies are from the Fermi level, and states are counted down to −12 eV. A shell may have gaps between its marks, so its centre is a mean and needn't be a level. Weight in a distant band can pull a mark far out, and the centre too.", "Densities of states are of both spins, and are converged to about 5%, except beside narrow peaks and in dips. Those at the Fermi level are averaged over about 0.1 eV, so beside a steep edge they take in its tail.", "The rest of the states lies in shells that aren't named, such as most elements' outer s, or in no orbital, as between the atoms. Most metals' empty p shells aren't projected on, so their neighbours' counts and shares take in part of that weight.", "These states are calculated without spin–orbit coupling, which would split Pt 5d.", "The remaining notes are on the crystal's structure and ground state.", "Without a U, r²SCAN can turn an insulating oxide or halide with moments into a metal.", "The magnetic orders were compared without spin–orbit coupling, which is strong on Rh, and can change which is lowest.", "r²SCAN can give a metal moments that are too large, or that the real one lacks, and can choose the wrong order."], "caution": "The crystal's structure or ground state is in some doubt; see the notes after the results.", "values": {"filled_shells": {"Pt 5d": {"electrons_per_atom": 7.5, "centre_eV": -4.73, "lower_mark_eV": -8.1, "upper_mark_eV": -1.4}, "Rh 4d": {"electrons_per_atom": 7.0, "centre_eV": -3.5, "lower_mark_eV": -7.6, "upper_mark_eV": -0.8}, "O 2p": {"electrons_per_atom": 4.8, "centre_eV": -4.72, "lower_mark_eV": -7.9, "upper_mark_eV": -1.3}}, "states_at_the_fermi_level_per_eV_per_atom": 0.37, "mean_states_per_eV_per_atom_in_ranges_from_the_fermi_level": {"−1.5 to 0 eV": 0.52, "−0.3 to 0 eV": 0.45, "0 to 0.3 eV": 0.33, "0 to 1.5 eV": 0.25}, "shares_at_the_fermi_level_percent": {"O 2p": 47, "Rh 4d": 36, "Pt 5d": 14, "the rest": 3}, "states_at_the_fermi_level_per_eV_per_atom_of_its_element": {"Pt 5d": 0.31, "Rh 4d": 0.8, "O 2p": 0.26}}, "structure": {"cell": {"a": 4.426, "b": 3.119, "c": 4.594, "beta": 90.11}, "sites": [["Pt", "1a", 0, 0, 0], ["Rh", "1h", 0.5, 0.5, 0.5], ["O", "2m", 0.2817, 0, 0.3341], ["O", "2n", 0.2238, 0.5, 0.836]], "relaxed_in": "r²SCAN", "starting_structure": "a calculated one from the Open Quantum Materials Database"}, "ground_state": {"method": "r²SCAN", "program": "our DFT code", "energy_above_hull_meV_per_atom": 11, "magnetic_order": "ferromagnetic", "kind_of_order_is_decided_in_this_method": false}, "notes_on_the_results": {"notes": ["Within 1.5 eV of the Fermi level the density of states, per eV and atom and averaged over about 0.1 eV, is highest (0.71) at the lower end of that range. Within 1.5 eV of the Fermi level it is lowest (0.10) at +0.65 eV.", "The remaining notes are on the crystal's structure and ground state.", "The magnetic order is undecided, since the lowest states are too close to rank with confidence."]}, "run_times": {"this_property": ["Our DFT code, r²SCAN single point with density of states (6 atoms, 704 k-points, 4,410-point k-mesh for the density of states, spin-polarised): 40 s on 16 vCPUs (AMD EPYC)."]}}